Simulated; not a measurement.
{"formula": "AgScSnSeS2", "space_group": "Cmcm", "property": "band gap", "method": {"name": "HSE06, without phonons or spin–orbit coupling, but for the values that name the coupling", "program": "dft", "known_error": "In our tests on 80 compounds of Cu or Ag, HSE06 missed the measured gap by 0.35 eV on average, and was usually too narrow."}, "notes": ["HSE06's band edges were sought on its k-mesh, at points where the ground state's bands lie at or near their edges, and where its own levels pointed to a narrower gap. So a place that symmetry doesn't fix is usually taken from those bands, and is only rough.", "The change that spin–orbit coupling makes to the gap is from HSE06 made self-consistent with it.", "Coordinates of k are in the reciprocal axes of the conventional cell."], "structure": {"cell": {"a": 3.821, "b": 14.02, "c": 10.424}, "sites": [["Ag", "4c", 0, 0.3455, 0.25], ["Sc", "4a", 0, 0, 0], ["Sn", "4c", 0, 0.6809, 0.25], ["Se", "4c", 0, 0.0429, 0.25], ["S", "8f", 0, 0.375, 0.0193]], "relaxed_in": "r²SCAN", "starting_structure": "a calculated one from the Open Quantum Materials Database"}, "values": {"band_gap_eV": 1.34, "gap_type": "indirect", "valence_top_at": "Γ", "conduction_bottom_at": "near k = (0.5, 0.5, 0.46)", "least_direct_gap_eV": 2.1, "least_direct_gap_at": "near k = (0.33, 1, 0.33)", "band_gap_with_spin_orbit_eV": 1.32, "least_direct_gap_with_spin_orbit_eV": 2.06}, "ground_state": {"method": "r²SCAN", "program": "dft", "energy_above_hull_meV_per_atom": 88, "band_gap_eV": 0.94, "band_gap_with_spin_orbit_eV": 0.92, "magnetic_order": "none"}, "run_times": {"this_property": ["HSE06 single point with band energies, 2 runs (12 atoms): 15 s (20 k-points, bands at 2 k-points) and 36 s (81 k-points, bands at 10 k-points) on 16 vCPUs (AMD EPYC).", "HSE06 single point (12 atoms, 81 k-points): 24 s on 16 vCPUs (AMD EPYC).", "HSE06+SOC single point with band energies (12 atoms, 20 k-points, bands at 2 k-points): 1.8 min on 16 vCPUs (AMD EPYC).", "Together these used 48 vCPU-minutes."]}}